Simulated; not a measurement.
{"formula": "Cd6GeO8", "space_group": "Fm-3m", "property": "spin–orbit splittings at the band edges", "method": {"name": "r²SCAN with spin–orbit coupling", "program": "dft", "known_error": "In our tests on 11 semiconductors with no atom heavier than tellurium, r²SCAN's split-off energies were typically 5% under the measured ones (in Carrier and Wei, arXiv:cond-mat/0403409), while its gaps are usually too narrow, and its spin splittings have had only one test against measurement (Sakano et al., arXiv:1205.3005)."}, "notes": ["The bands, and so the gap, were made self-consistent with spin–orbit coupling, with no atom moved.", "The crystal has an inversion, which with time reversal keeps every level twofold, so no band's spins are split.", "The remaining notes are on the crystal's structure and ground state.", "The gap of an oxide of Zn, Cd, In or tetravalent Sn in r²SCAN is often half the real one."], "values": {"r²SCAN_gap_without_the_coupling_eV": 0.53, "r²SCAN_gap_with_the_coupling_eV": 0.51, "valence_top_at": "Γ", "conduction_bottom_at": "Γ", "valence_split_off_energy_eV": 0.018, "valence_spin_splitting_meV": 0, "valence_spin_splitting_coefficient_α_eV_Å": 0, "conduction_spin_splitting_meV": 0, "conduction_spin_splitting_coefficient_α_eV_Å": 0}, "structure": {"cell": {"a": 9.263}, "sites": [["Cd", "24d", 0, 0.25, 0.25], ["Ge", "4a", 0, 0, 0], ["O", "8c", 0.25, 0.25, 0.25], ["O", "24e", 0.2092, 0, 0]], "relaxed_in": "r²SCAN", "starting_structure": "a calculated one from the Alexandria database"}, "ground_state": {"method": "r²SCAN", "program": "dft", "energy_above_hull_meV_per_atom": 22, "magnetic_order": "none"}, "notes_on_the_results": {"notes": ["Without the coupling, the valence edge at Γ is a threefold level. With it, the edge there is twofold, counting spins, and a fourfold level lies 18 meV lower, which is the split-off energy. The coupling has the reverse of its sign in p orbitals, so papers often give this energy a minus sign.", "Without the coupling, the conduction edge isn't a threefold level that lies clear of the other bands, so it gets no split-off energy."]}, "run_times": {"this_property": ["r²SCAN+SOC single point with band energies (15 atoms, 4×4×4 k-mesh, with a search for the band edges over many further k-points): 5 s on 16 vCPUs (AMD EPYC)."]}}